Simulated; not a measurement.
{"subject": "Diffusion of one Co adatom on monolayer WS₂", "series": ["Adatoms on monolayer WS₂, in which the adatom changes", "Co adatoms on free-standing monolayers, in which the monolayer changes"], "substrate": "The cell has W₁₆S₃₂ and one adatom, in 12.68 × 12.68 Å at 60°, and is 18.6 Å high. The sheet is free-standing, with no atom held, and its unstrained r²SCAN+rVV10 lattice constant is 3.170 Å. The clean slab was relaxed in each semilocal method, also from one random shake, which found nothing lower by over 0.02 eV.", "method": {"r²SCAN+rVV10": "Plane-wave PAW in the DFT code, with a cutoff of 510 eV (the middle of a smooth one), 2 × 2 k-points centred on Γ, Gaussian smearing of 0.01 eV extrapolated to zero, and a dipole correction. Spin is collinear, with a free moment. Each site and saddle is converged to 0.03 eV/Å on DFT's own forces, and each saddle's DFT curvature along its path is negative or nearly zero, unless a doubt says otherwise. Forces had an SCF tolerance of 1e-6 eV an atom, which is looser than the default. Each energy had the default, and the program's search for lower electronic states.", "rev-vdW-DF2": "Converged in the same way at its own lattice constant (+0.1%), with a cutoff of 420 eV. Its points began at r²SCAN+rVV10's, and it had no search of its own for other sites or paths.", "PBEsol": "Converged in the same way at its own lattice constant (-0.8%), with a cutoff of 420 eV. Its points began at r²SCAN+rVV10's, and it had no search of its own for other sites or paths.", "HSE06+D3(BJ)": "Single points on r²SCAN+rVV10's structures, at 420 eV, with the search for lower electronic states. D3 has its published weights, under which its coefficients can jump along a path, so the barriers are HSE06's without it. Only each route's highest saddle was repeated.", "search": "The learned potential PET-OMat-S v1.0.0, corrected to this case's 35 r²SCAN+rVV10 points, proposed the structures. From 6 unlike places it found 2 sites and traced 2 paths between sites. Exchange with the surface's atoms isn't covered. Every energy here is DFT's, but which sites a saddle joins, and the stability of each point in other directions, rest on that corrected potential.", "left_out": "The energies have no zero-point or thermal part, and no spin–orbit coupling. The cell is neutral, and the surface has no defects but those named."}, "known_errors": ["Against 87 measured barriers on flat faces, mostly of metals, r²SCAN+rVV10's median error is 26% (0.08 eV), more often too high than too low, which misses our mark of 20%. Between cases that share an adatom or a substrate and differ by over 0.1 eV, it has the right order in 169 of 186 pairs, with a mean error of 47% of the mean difference. The measurements have errors too, and those of different laboratories sometimes differ severalfold. Only 9 of them aren't on metals (Ge(001), Si(001), TiO2(110), graphene), and there the median error is 31% (0.09 eV), or 26% in PBEsol.", "Against 26 measured adsorption energies of metal atoms, nearly all on metals, r²SCAN+rVV10's median error is 26% (0.53 eV; always guessing the measured median gives 15%), and it binds too strongly in 21. That misses our mark of 10%.", "A harder search from other starts, begun on another potential, was made for 10 random cases of this sort. It changed 1 of 8 barriers by over 0.03 eV (+0.03 eV), and 1 more had a value in only one of the searches. Rearranged structures are only met by chance, and it met one over 0.1 eV below the usual search's lowest in none of those cases. In one its lowest site was 0.4 eV (15%) higher.", "In 5 random cases on sheets, a wider cell changed barriers by a mean of 0.01 eV (2% of their mean size) and at most 0.02 eV, and adsorption energies by a mean of 0.03 eV (1% of their mean size) and at most 0.08 eV. In 1 case the larger cell gave no barrier."], "meanings": "An adsorption energy is from the clean slab and the free atom, and is negative where the atom binds. A barrier for hopping is the highest saddle on the lowest route that was found from the adatom's lowest site to a copy of it, less that site's energy. A structure counts as rearranged, and not as a site, if an atom of the slab has left its place, or if the adatom lies over 2 Å below where it would touch the slab from above (by covalent radii).", "energies_eV": {"barrier for hopping, in the easiest direction": {"r²SCAN+rVV10": 0.87, "rev-vdW-DF2": 0.896, "PBEsol": 0.992, "HSE06": 0.705}, "adsorption energy": {"r²SCAN+rVV10": -2.142, "rev-vdW-DF2": -2.505, "PBEsol": -3.166, "HSE06+D3(BJ)": -1.222}}, "agreement_between_methods": ["The barrier for hopping spans 0.287 eV among these 4 methods, or 33% of their mean size.", "The adsorption energy spans 1.944 eV among these 4 methods, or 86% of their mean size.", "They agree on the sign of each energy that more than one of them gives."], "rates_per_second": {"about": "At 25, 100, 250 and 400 °C, for crossing one copy of that saddle from the site that its barrier counts from, by transition-state theory with no tunnelling or recrossing. Every method takes r²SCAN+rVV10's prefactors, which treat the adatom alone, on a held slab, as a quantum harmonic oscillator. The prefactors haven't been checked against measurements, and an error of 0.1 eV in a barrier changes a rate 49-fold at 25 °C and 5.6-fold at 400 °C.", "hopping, in the easiest direction": {"prefactor": "5.0e12, 5.0e12, 5.0e12, 4.9e12 (from vibrations of 5.6, 5.9 and 7.3 THz at the site, and 6.1 and 8.0 THz across the saddle)", "r²SCAN+rVV10": "9.9e-3, 8.9e0, 2.1e4, 1.5e6", "rev-vdW-DF2": "3.6e-3, 3.9e0, 1.2e4, 9.7e5", "PBEsol": "8.6e-5, 2.0e-1, 1.4e3, 1.8e5", "HSE06": "6.1e0, 1.5e3, 8.0e5, 2.6e7", "fastest_over_slowest": "7.1e4, 7.5e3, 5.8e2, 1.4e2"}}, "routes_in_r²SCAN+rVV10": {"barrier for hopping, in the easiest direction": "Routes of this height span the whole plane. On the corrected potential one of them has 2 moves, of 1.9 and 1.8 Å, and advances by (1.6, 2.7) Å."}, "sites_and_saddles_in_r²SCAN+rVV10": {"lowest site": {"place": "the site above W", "nearest_neighbours_A": "2 S at 2.09, 1 S at 2.16, 1 W at 2.54", "height_over_the_clean_slab's_outermost_atom_A": 0.98, "most_displaced_atom_of_the_slab": "S, by 0.10 Å", "adatom's_Bader_charge_e": 0.5, "adatom's_Hirshfeld_moment_muB": 1.13, "cell's_moment_muB": 1.0, "highest_filled_and_lowest_empty_level_at_the_sampled_k_points_from_the_vacuum_eV": {"r²SCAN+rVV10": [-4.67, -4.01], "HSE06+D3(BJ)": [-4.76, -3.36]}, "atoms_around_the_adatom_A": "Co 0.00 0.00 0.00; S -1.66 0.88 -0.92; S 1.66 0.88 -0.92; S 0.00 -1.95 -0.93; W 0.00 -0.04 -2.54; S 0.00 3.59 -0.98; S -3.18 -1.90 -0.98; S 3.18 -1.90 -0.98; W -1.58 2.68 -2.54; W 1.59 2.68 -2.54; W -3.18 -0.07 -2.54; W 3.18 -0.07 -2.54; W -1.60 -2.80 -2.54; W 1.61 -2.80 -2.54"}, "saddle of the hop": {"energy_over_the_lowest_site_eV": 0.87, "place": "0.6 Å from a hexagon's centre", "nearest_neighbours_A": "2 S at 2.04, 1 S at 2.60, 1 W at 2.81", "height_over_the_clean_slab's_outermost_atom_A": 1.05, "most_displaced_atom_of_the_slab": "S, by 0.19 Å", "adatom's_Bader_charge_e": 0.53, "adatom's_Hirshfeld_moment_muB": 1.28, "cell's_moment_muB": 1.0, "highest_filled_and_lowest_empty_level_at_the_sampled_k_points_from_the_vacuum_eV": {"r²SCAN+rVV10": [-4.56, -3.68], "HSE06+D3(BJ)": [-4.56, -3.35]}, "adatom's_rough_share_of_the_motion_along_the_path": 0.93, "atoms_around_the_adatom_A": "Co 0.00 0.00 0.00; S 1.76 -0.26 -0.99; S -1.76 -0.26 -0.99; S 0.00 2.39 -1.01; W 0.00 -1.17 -2.55; S 0.00 -3.04 -1.04; W 1.62 1.52 -2.61; W -1.62 1.52 -2.60; S 3.20 2.45 -1.06; S -3.20 2.45 -1.06"}, "other site 1": {"energy_over_the_lowest_site_eV": 0.534, "place": "a hexagon's centre", "nearest_neighbours_A": "1 S at 2.04, 2 S at 2.07, 2 W at 2.81, 1 W at 2.90", "height_over_the_clean_slab's_outermost_atom_A": 0.66, "most_displaced_atom_of_the_slab": "S, by 0.22 Å", "adatom's_Bader_charge_e": 0.5, "adatom's_Hirshfeld_moment_muB": 1.09, "cell's_moment_muB": 1.0, "highest_filled_and_lowest_empty_level_at_the_sampled_k_points_from_the_vacuum_eV": {"r²SCAN+rVV10": [-4.9, -4.09]}, "atoms_around_the_adatom_A": "Co 0.00 0.00 0.00; S -1.70 -0.98 -0.55; S 0.09 1.99 -0.56; S 1.77 -0.92 -0.56; W -1.55 0.93 -2.15; W 0.03 -1.81 -2.15; W 1.66 0.96 -2.17; S -3.15 1.87 -0.64; S 0.04 -3.66 -0.64; S 3.25 1.88 -0.65; S -1.53 -0.88 -3.72; S 0.04 1.83 -3.72; S 1.61 -0.88 -3.72"}}, "clean_surface": {"band_edges_on_a_Γ_centred_3x3_mesh_from_the_vacuum_eV": {"r²SCAN+rVV10": [-5.95, -3.98], "HSE06+D3(BJ)": [-6.12, -3.79]}, "the_same_at_the_k_points_of_the_adatom's_runs,_which_can_miss_the_edges": {"r²SCAN+rVV10": [-5.97, -3.7], "HSE06+D3(BJ)": [-6.19, -3.47]}}, "free_atom": {"moment_muB": {"r²SCAN+rVV10": 3.0, "rev-vdW-DF2": 3.0, "PBEsol": 3.0, "HSE06+D3(BJ)": 3.0}}, "run_times": ["r²SCAN+rVV10 scan of a sheet's lattice constant in the DFT code (3 atoms): 13 s on 8 vCPUs (AMD EPYC).", "r²SCAN+rVV10 relaxation of a clean slab (48 atoms): 66 s on 16 vCPUs (AMD EPYC).", "search for sites and paths on the learned potential PET-OMat-S v1.0.0 (49 atoms): 84 s on 8 vCPUs (AMD EPYC).", "r²SCAN+rVV10 single points that steer the search in the DFT code, 2 runs (49 atoms): 183 to 502 s each on 16 vCPUs (AMD EPYC, Intel Xeon 6975P-C).", "search for sites and paths on the learned potential PET-OMat-S v1.0.0, corrected to the DFT points so far, 2 runs (49 atoms): 96 to 129 s each on 8 vCPUs (AMD EPYC).", "r²SCAN+rVV10 points that settle a minimum, and its search for lower states, in the DFT code, 2 runs (49 atoms): 595 to 2,801 s each on 16 vCPUs (AMD EPYC, Intel Xeon).", "r²SCAN+rVV10 points that settle a saddle, and its search for lower states, in the DFT code (49 atoms): 750 s on 16 vCPUs (AMD EPYC 9755).", "r²SCAN+rVV10 single point of a clean slab, with the search for lower states, in the DFT code (48 atoms): 81 s on 16 vCPUs (Intel Xeon).", "r²SCAN+rVV10 states of a free atom in the DFT code (1 atoms): 152 s on 8 vCPUs (AMD EPYC).", "r²SCAN+rVV10 single point of a clean slab, for its band edges, in the DFT code (48 atoms): 16 s on 32 vCPUs (Intel Xeon).", "r²SCAN+rVV10 single points for the adatom's vibrations in the DFT code, 2 runs (49 atoms): 416 to 598 s each on 16 vCPUs (Intel Xeon).", "rev-vdW-DF2 scan of a sheet's lattice constant in the DFT code (3 atoms): 23 s on 8 vCPUs (AMD EPYC).", "rev-vdW-DF2 relaxation of a clean slab, 2 runs (48 atoms): 11 to 73 s each on 16 vCPUs (AMD EPYC, Intel Xeon 6975P-C).", "rev-vdW-DF2 single point of a clean slab, with the search for lower states, in the DFT code (48 atoms): 62 s on 16 vCPUs (Intel Xeon).", "rev-vdW-DF2 states of a free atom in the DFT code (1 atoms): 109 s on 8 vCPUs (AMD EPYC).", "rev-vdW-DF2 points that settle a minimum, and its search for lower states, in the DFT code (49 atoms): 665 s on 16 vCPUs (Intel Xeon 6975P-C).", "rev-vdW-DF2 points that settle a saddle, and its search for lower states, in the DFT code (49 atoms): 307 s on 16 vCPUs (AMD EPYC).", "PBEsol scan of a sheet's lattice constant in the DFT code (3 atoms): 12 s on 8 vCPUs (AMD EPYC).", "PBEsol relaxation of a clean slab, 2 runs (48 atoms): 9 to 92 s each on 16 vCPUs (AMD EPYC, Intel Xeon).", "PBEsol single point of a clean slab, with the search for lower states, in the DFT code (48 atoms): 34 s on 16 vCPUs (AMD EPYC).", "PBEsol states of a free atom in the DFT code (1 atoms): 26 s on 8 vCPUs (AMD EPYC).", "PBEsol points that settle a minimum, and its search for lower states, in the DFT code (49 atoms): 539 s on 16 vCPUs (AMD EPYC).", "PBEsol points that settle a saddle, and its search for lower states, in the DFT code (49 atoms): 171 s on 16 vCPUs (Intel Xeon 6975P-C).", "HSE06+D3(BJ) single point of a clean slab, with the search for lower states, in the DFT code (48 atoms): 701 s on 32 vCPUs (AMD EPYC 9755).", "HSE06+D3(BJ) states of a free atom in the DFT code (1 atoms): 49 s on 8 vCPUs (AMD EPYC).", "HSE06+D3(BJ) single point of a clean slab, for its band edges, in the DFT code (48 atoms): 32 s on 32 vCPUs (Intel Xeon).", "HSE06+D3(BJ) single points, with the search for lower states, in the DFT code (49 atoms): 3,735 s on 32 vCPUs (Intel Xeon)."]}